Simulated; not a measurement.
{"formula": "Ag3Ni3TeO8", "space_group": "C2/m", "property": "magnetic moments under pressure", "method": {"name": "r²SCAN+U (U = 2.4 eV on Ni), from cells of slightly less and more volume with the shape and atoms relaxed, at 0 K", "program": "dft", "known_error": "In our tests of r²SCAN on three strongly magnetic metals, the net moment's fall with pressure was within 12% of the measured one in two of them, but three times too small in YFe₂, and in 29 crystals whose d ln m/d ln V was 1 or more, another meta-GGA found no magnetic order in half, and typically differed by a factor of two in the rest."}, "notes": ["The values leave out spin–orbit coupling.", "The remaining notes are on the crystal's structure and ground state.", "r²SCAN+U can choose the wrong magnetic order, or give one to a crystal that really has none."], "caution": "The crystal's structure or ground state is in some doubt; see the notes after the results.", "structure": {"cell": {"a": 10.393, "b": 6.054, "c": 7.296, "beta": 121.8}, "sites": [["Ag", "2a", 0, 0, 0], ["Ag", "4e", 0.25, 0.25, 0], ["Ni", "2c", 0, 0, 0.5], ["Ni", "4f", 0.25, 0.25, 0.5], ["Te", "2d", 0, 0.5, 0.5], ["O", "4i", 0.1098, 0, 0.3374], ["O", "4i", 0.406, 0, 0.6648], ["O", "8j", 0.1409, 0.2612, 0.6672]], "relaxed_in": "r²SCAN+U (U = 2.4 eV on Ni)", "starting_structure": "a calculated one from the Alexandria database"}, "values": {"log_moment_slope_with_log_volume": 0.03, "hydrostatic_bulk_modulus_GPa": 111}, "ground_state": {"method": "r²SCAN+U", "program": "dft", "energy_above_hull_meV_per_atom": 24, "magnetic_order": "ferrimagnetic", "kind_of_order_is_decided_in_this_method": false}, "notes_on_the_results": {"notes": ["With 2% less and more volume (steps of 0.02 in ln V), and the shape and atoms relaxed, in the same magnetic order, the pressure changes by +2.21 and −2.21 GPa, which is a bulk modulus of 111 GPa. Each 1% of volume changes a by 0.37%, b by 0.35% and c by −0.19%, and the angles too.", "The integral of the spin density's size, which is 0.38 μB per atom, changes by −0.07% when squeezed and by +0.05% when stretched, so d ln m/d ln V is 0.03. The net moment changes by −0.026 and +0.029 μB per formula unit.", "The remaining notes are on the crystal's structure and ground state.", "The magnetic order is undecided, since the lowest states are too close to rank with confidence.", "The ground state's Fermi level lies about 0.4 eV below a gap of about 1.0 eV, with 1 hole between them for every 15 atoms.", "The crystal comes out as a metal with its U, which suits insulators: a U favours moments, and an order of charges or orbitals that would open a gap can be missed."]}, "run_times": {"this_property": ["r²SCAN+U relaxation in a fixed cell, 9 runs (15 atoms, 448 k-points, spin-polarised): from 37 s (3 steps) to 3.0 min (4 steps) on 16 vCPUs, summing to 15 min."]}}